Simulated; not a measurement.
{"formula": "CuSbF7", "space_group": "Imma", "property": "magnetic ground state among collinear orders", "method": {"name": "r²SCAN+U (U = 3 eV on Cu)", "program": "dft", "known_error": "It can choose the wrong order, or give one to a crystal that really has none, and on three antiferromagnets of divalent Cu in our tests, r²SCAN with a U made the strongest coupling 1.3 to 1.9 times the measured one. Its competing phases and elements may have used one too. Put on one zero, their energies agreed within 0.13 meV per atom in nine of ten, but about one magnetic run in fifty ended in another state."}, "notes": ["The moments are spins alone, and a site's is that within a sphere whose radius is about 0.4 of its atom's shortest bond.", "The values with spin–orbit coupling rest on a further run, with no atom moved and the spins started along c. All the others leave it out.", "In our tests on five chlorides and bromides, the gap in r²SCAN with a U was up to 1.5 eV too narrow. We have tested no fluoride, whose gap may be several eV too narrow."], "caution": "Some of these results are doubtful; see the notes after them.", "values": {"magnetic_order": "antiferromagnetic", "kind_of_order_is_decided_in_this_method": true, "net_moment_μB_per_formula_unit": 0.0, "site_moments_μB": {"Cu": [0.8, -0.8]}, "with_spin_orbit": {"sizes_of_spin_moments_μB": {"Cu": 0.8}}, "without_it_on_the_same_k_points": {"sizes_of_spin_moments_μB": {"Cu": 0.8}}, "list_of_orders": [{"order": "the ground state's order (spins opposed in all of the Cu–Cu pairs at 3.52 Å, all at 6.66 Å and none at 7.11 Å)", "energy_meV_per_magnetic_atom": -23}, {"order": "spins opposed in all of the Cu–Cu pairs at 3.52 Å, half at 6.66 Å and all at 7.11 Å", "energy_meV_per_magnetic_atom": -23}, {"order": "spins opposed in all of the Cu–Cu pairs at 3.52 Å, none at 6.66 Å and none at 7.11 Å", "energy_meV_per_magnetic_atom": -23}, {"order": "spins opposed in half of the Cu–Cu pairs at 3.52 Å, all at 6.66 Å and none at 7.11 Å", "energy_meV_per_magnetic_atom": -11.5}, {"order": "parallel spins", "energy_meV_per_magnetic_atom": 0}]}, "structure": {"cell": {"a": 7.037, "b": 11.252, "c": 7.114}, "sites": [["Cu", "4c", 0.25, 0.25, 0.25], ["Sb", "4a", 0, 0, 0], ["F", "4e", 0, 0.25, 0.3304], ["F", "8h", 0, 0.0378, 0.7452], ["F", "16j", 0.191, 0.1181, 0.0447]], "relaxed_in": "r²SCAN+U (U = 3 eV on Cu)", "starting_structure": "a guess, made by putting other elements into another crystal's structure, and relaxing or resizing it with learned potentials"}, "ground_state": {"method": "r²SCAN+U", "program": "dft", "energy_above_hull_meV_per_atom": 0}, "notes_on_the_results": {"notes": ["By their coarse meshes of k-points, the list's energies can be several meV off.", "Spins are opposed in all of the Cu–Cu pairs at 3.52 Å. The spins form alternating (110) layers, 3.0 Å apart. The pairs that F bridges at over 140° are Cu–F–Cu at 3.52 Å (144°), all opposed.", "This is the lowest state found from ten collinear starts. The list's distances and energies, per Cu, are from rougher runs with fewer k-points, on the structure relaxed from parallel spins. With the full k-points, and relaxed only where that promised a gain, this state lies 23 meV per Cu below parallel spins. Relaxing this order promised next to no gain, so its structure is the one to which the parallel start relaxed. The list leaves out further states, from −11.5 up.", "The electrons with a U may settle in several states, and this is the lowest that a search found in this cell."]}}